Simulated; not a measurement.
{"formula": "HfNb3Co8", "space_group": "P3m1", "property": "magnetocrystalline anisotropy and orbital moments", "method": {"name": "r²SCAN with spin–orbit coupling, in the projected form, by second variation, summed by tetrahedra, without the spins' canting", "program": "dft", "known_error": "On 20 ferromagnetic metals in our tests, given their measured structures and orders, it had the measured easy direction for 16 and the anisotropy constant within a factor of two for 10, but another order can reverse its sign. r²SCAN has no unique form for spins that can tilt. On 60 random magnets with small cells, in the DFT code but with smearing, older PAW data and coarser k-meshes, the spin–orbit part in its multicollinear form, which we trust less, differed from the projected form's by a median of 21%, and had the other sign for 6."}, "notes": ["With so heavy an element, second variation can be a third off a self-consistent result.", "The anisotropy is for 0 K, and includes the dipolar energy. We haven't tested the orbital moments against measurements.", "An element's sites are numbered as they come in the structure.", "The remaining notes are on the crystal's structure and ground state.", "r²SCAN puts the magnetic metals Cr, Fe and Co too low in energy beside many of their compounds, so one that has been made can seem unstable, most of all where that element is among its competing phases.", "r²SCAN can give a metal moments that are too large, or that the real one lacks, and can choose the wrong order."], "structure": {"cell": {"a": 4.814, "c": 7.864}, "sites": [["Hf", "1a", 0, 0, 0], ["Nb", "1a", 0, 0, 0.3865], ["Nb", "1b", "1/3", "2/3", 0.4899], ["Nb", "1b", "1/3", "2/3", 0.8597], ["Co", "1c", "2/3", "1/3", 0.4398], ["Co", "1c", "2/3", "1/3", 0.9418], ["Co", "3d", 0.4976, 0.5024, 0.1854], ["Co", "3d", 0.8361, 0.1639, 0.688]], "relaxed_in": "r²SCAN", "starting_structure": "a calculated one from the Alexandria database"}, "values": {"anisotropy_constant_MJ_per_m3": -0.29, "anisotropy_energy_meV_per_magnetic_atom": -0.036, "easy_plane_at_right_angles_to": "c", "direction_is_clear_of_the_k_point_error": true, "field_that_turns_it_out_of_the_plane_T": 0.82, "spin_magnetisation_T": 0.89, "orbital_moments_μB": {"spins along c": {"Hf": -0.021, "Nb1": 0.003, "Nb2": 0.009, "Nb3": -0.043, "Co1": 0.105, "Co2": 0.108, "Co3": 0.087, "Co4": 0.077}, "spins along a": {"Hf": -0.026, "Nb1": 0.015, "Nb2": 0.005, "Nb3": -0.023, "Co1": 0.084, "Co2": 0.091, "Co3": 0.096, "Co4": 0.094}}}, "ground_state": {"method": "r²SCAN", "program": "dft", "energy_above_hull_meV_per_atom": 43, "magnetic_order": "ferromagnetic"}, "notes_on_the_results": {"notes": ["Spin–orbit coupling is added to the collinear state by second variation. In r²SCAN the spin moments within atomic spheres are Hf −0.28, Nb1 0.20, Nb2 0.36, Nb3 −0.23, Co1 1.82, Co2 1.59, Co3 1.60, Co4 1.62 μB. The magnetic atoms are taken to be those of Co1, Co2, Co3 and Co4.", "The spins lie in the plane at right angles to c. Along c they cost 0.0356 meV per magnetic atom more, so K = −0.289 MJ/m³, to within about 0.046 from the k-points and how they are summed.", "In meV per magnetic atom, the energy along a less that along c is made of −0.0241 from spin–orbit coupling in second variation with smearing, −0.0114 from removing the smearing and −0.0001 from the dipolar fields between the atoms (without a sample's shape). Half the change in each element's spin–orbit energy is Hf +0.0003, Nb −0.0045, Co −0.0236. That splits what two elements cause together equally between them, and would add up to the first part if second order were exact.", "Orbital moments are means over a site's atoms, projected on orthogonalised (Löwdin) atomic orbitals, in second variation, and positive where parallel to the atom's spin.", "As a magnet it has no easy axis, and so no magnetic hardness.", "The dipolar part is summed over the spin density of the run without spin–orbit coupling. It leaves out each atom's field on itself, taking an atom to be all the points that lie nearest to it. With touching spheres as the atoms, it would be −0.0002 meV per magnetic atom, in place of −0.0001.", "In its projected form, r²SCAN sees the spin density only along the direction that is being tested, so a tilt of the spins away from that direction has no exchange field. Symmetry lets the spins cant when they lie along some of these directions. The projected form leaves out the energy of that canting, which can exceed the whole anisotropy, and reverse its sign.", "The finest k-mesh has 7,776 points. The directions' energies are summed on it by tetrahedra, which have no smearing but converge more slowly with the k-mesh. The density, the spin and orbital moments and the elements' shares have a Gaussian smearing of 0.1 eV. The PAW data and the cutoff, of 561 eV, are the defaults of the DFT code."]}, "run_times": {"this_property": ["r²SCAN single point (12 atoms, 288 k-points, spin-polarised): 32 s on 8 vCPUs (Intel Xeon).", "NumPy and SciPy, dipolar sum over the spin density: 4 s on 8 vCPUs (Intel Xeon).", "r²SCAN single point with force-theorem magnetic anisotropy, continued from the converged state, 2 runs (12 atoms, 288 k-points, spin-polarised): 4.1 min (2,304-point k-mesh for the non-self-consistent bands) and 12 min (7,776-point k-mesh for the non-self-consistent bands) on 8 vCPUs (Intel Xeon).", "Together these used 2.2 vCPU-hours."]}}